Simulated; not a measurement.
{"material": "amorphous Si₈₉Al₁₁ oxynitride with 39% N", "nominal_atomic_percent": {"Al": 4.19, "N": 24.16, "O": 37.79, "Si": 33.87}, "how_its_cells_were_made": "The learned potential PET-MAD-S 1.6 cooled 6 melts of about 100 atoms (starting temperature 3800 to 4400 K) at 84 to 96 K/ps, with its pressure corrected to DFT's, to 45% of their starting temperature, and then to 300 K in a few ps. VASP, in r²SCAN+rVV10 without spin, then relaxed each glass's atoms and volume at 0 K. Springs kept the hot anions from pairing. So fast a quench leaves more disorder than a real glass has, and the composition may really crystallise or unmix.", "cell": "Number 5 of 6. One cell's values scatter about the glass's.", "atoms_in_the_cell": {"Al": 4, "N": 24, "O": 38, "Si": 34}, "structure": {"method": "A learned potential's quench, last relaxed in r²SCAN+rVV10 by our DFT code.", "cubic_cell_side_angstrom": 10.629, "positions_angstrom": {"Al": [[8.95, 3.3, 9.73], [3.42, 8.64, 7.55], [7.1, 8.38, 6.3], [1.63, 2.78, 7.96]], "N": [[0.92, 0.02, 5.03], [4.41, 4.85, 10.38], [3.28, 10.44, 10.62], [2.11, 0.92, 7.93], [5.85, 6.92, 9.0], [0.3, 7.23, 9.19], [0.1, 9.48, 7.38], [5.49, 2.81, 6.18], [7.17, 3.26, 10.23], [1.41, 8.26, 0.79], [4.49, 2.28, 9.03], [8.27, 6.59, 4.34], [3.58, 5.88, 2.39], [9.71, 3.8, 4.49], [0.35, 0.11, 1.98], [4.13, 3.33, 3.66], [0.21, 7.83, 5.07], [4.42, 10.03, 8.24], [2.69, 3.24, 1.31], [6.37, 6.74, 6.25], [10.23, 2.16, 10.6], [5.42, 2.96, 1.3], [6.72, 4.64, 4.37], [0.2, 3.91, 1.8]], "O": [[3.69, 7.52, 10.34], [5.78, 9.48, 6.06], [0.17, 2.9, 7.01], [1.54, 3.4, 9.59], [7.42, 10.11, 2.65], [6.65, 0.89, 7.5], [7.71, 2.11, 2.36], [7.1, 9.04, 8.12], [4.28, 8.85, 1.97], [1.83, 5.62, 0.3], [8.13, 4.57, 1.71], [8.57, 9.05, 5.75], [3.9, 0.9, 2.41], [3.83, 7.02, 7.3], [4.28, 5.23, 5.08], [8.5, 0.26, 0.43], [1.88, 8.86, 3.29], [7.12, 8.73, 0.18], [2.42, 9.21, 6.18], [8.6, 4.64, 6.44], [9.95, 8.38, 2.63], [10.29, 5.91, 3.09], [9.39, 7.02, 7.16], [5.18, 4.72, 7.83], [8.37, 7.04, 9.45], [1.03, 2.22, 3.66], [9.96, 6.26, 0.68], [2.16, 8.89, 8.9], [5.7, 6.79, 1.09], [5.81, 0.16, 0.77], [0.0, 10.04, 9.99], [1.74, 4.67, 4.09], [9.56, 4.75, 8.97], [2.95, 3.47, 7.07], [9.3, 0.88, 3.95], [5.59, 7.29, 3.65], [8.41, 2.15, 6.4], [6.8, 1.14, 4.65]], "Si": [[5.26, 3.85, 4.84], [3.57, 0.69, 8.98], [0.76, 6.79, 0.14], [1.33, 10.58, 6.74], [7.1, 7.96, 9.4], [7.24, 10.1, 1.02], [1.04, 3.12, 0.47], [6.85, 1.77, 6.16], [9.53, 3.29, 6.16], [5.36, 3.31, 10.22], [1.42, 9.01, 4.82], [8.4, 4.9, 4.81], [0.47, 8.92, 8.93], [7.79, 0.88, 3.42], [3.31, 4.85, 3.79], [4.71, 7.24, 2.3], [4.46, 3.28, 7.52], [6.51, 6.37, 4.61], [3.15, 4.89, 0.93], [4.01, 2.52, 2.19], [0.51, 3.75, 3.51], [0.25, 0.82, 3.64], [10.1, 0.54, 0.45], [5.89, 10.12, 7.52], [0.72, 9.06, 2.12], [9.76, 7.26, 3.82], [2.76, 8.82, 10.48], [7.13, 3.24, 1.36], [9.87, 8.36, 6.38], [9.55, 6.34, 8.64], [4.94, 6.45, 10.31], [9.67, 5.13, 1.78], [4.35, 10.39, 1.35], [5.27, 6.31, 7.47]]}}, "density": {"method": "The volume that VASP's r²SCAN+rVV10 gave after the learned potential's quench.", "known_error": "It was 4% from the measured density (root mean square) in 45 oxide glasses and dense films.", "g_per_cm3": 2.78}, "thermal_conductivity": {"method": "Calculated by the harmonic theory of Allen and Feldman, in r²SCAN+rVV10 without spin, by our plane-wave PAW DFT code. That relaxed the cell's atoms again at its volume, to 0.003 eV/Å, and found its force constants by perturbation theory, at 500 eV and Γ. They were interpolated to 4×4×4 wavevectors, with the long-ranged forces of the Born charges. A mode's diffusivity sums its couplings to the others by the heat flux, and we gave that sum's delta function a Gaussian's standard deviation of 1.7 meV, which is four spacings of the lower half of the modes. The modes have Bose–Einstein statistics, and the structure is frozen at every temperature. Anharmonicity, the long free paths of sound waves, any electrons' heat and a film's interfaces are left out.", "known_error": "It usually reads low, and it failed its check on films. For about 55 bulk oxide glasses at room temperature, it gave a median 0.8 of the measured value, and 0.65 to 1.1 for eight in ten. About a quarter of those were measured as diffusivities, which we multiplied by our own heat capacities. For 19 oxide and nitride films the median was 0.8 too, but that range was 0.5 to 1.6, and it predicted the changes between one laboratory's films no better than assuming none. In–Zn and In–Ga–Zn oxides read 0.45 to 0.75, and no oxide of Hf or Zr could be checked. Other temperatures are nearly unchecked, and the cold values can be much lower still, as Si₃N₄'s was at 100 K.", "at_300_k_w_per_m_k": 1.15, "along_x_y_and_z_at_300_k_w_per_m_k": [1.18, 1.13, 1.15], "by_temperature_w_per_m_k": {"100 K": 0.459, "150 K": 0.713, "200 K": 0.903, "250 K": 1.05, "300 K": 1.15, "400 K": 1.3, "500 K": 1.39, "600 K": 1.45}}, "dielectric_response": {"method": "Perturbation theory in r²SCAN+rVV10 by our DFT code, on a shifted 2×2×2 mesh, with the ions' part from the harmonic modes at Γ. One soft mode can dominate that part in a cell.", "known_error": "These weren't themselves checked against measurements. In 356 oxide cells both constants were a median 2% above those of a method in VASP, whose static constant erred by about 25% against measured oxides. That one was 1.6 to 1.8 times too high for five of nine films with much La or Zr, and only 0.4 to 0.6 of the four highest measured constants, those of Nb₂O₅, SrTa₂O₆, LaLuO₃ and a bismuth borate.", "electronic_dielectric_constant": 3.02, "static_dielectric_constant": 6.32, "mean_born_charges_e": {"Al": 2.78, "N": -2.17, "O": -1.83, "Si": 3.25}}, "run_times": ["r²SCAN+rVV10 relaxation, perturbation theory with a field and Allen–Feldman sums in our DFT code (100 atoms): 444 s on 16 vCPUs (AMD EPYC)."]}